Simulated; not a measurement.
{"formula": "Ni2Ge", "space_group": "Pnma", "property": "dilute substitutional solute", "of": {"solute": "Ag"}, "method": {"name": "r²SCAN supercell, relaxed in a fixed cell and corrected for its strain", "program": "dft", "known_error": "In pure non-magnetic metals, plain r²SCAN missed 22 measured heats of solution by 0.13 eV on average and up to 0.5, 32 changes of volume by 0.6 Å³ and up to 3.8, with transition metals' the worst, and 18 bindings with a vacancy by 0.07 eV and up to 0.2, and all three heats at saturation were 0.3 to 0.7 eV too high; no compound was checked."}, "notes": ["One atom of Ag took the place of one of Ge or Ni in a supercell of 72 atoms that repeats every 9.6 Å, and the atoms were relaxed in the fixed cell. Each of three unlike sites was calculated.", "An element's sites are numbered in the order in which the structure lists them."], "structure": {"cell": {"a": 5.096, "b": 3.788, "c": 7.183}, "sites": [["Ni", "4c", 0.0437, 0.25, 0.2072], ["Ni", "4c", 0.171, 0.25, 0.5604], ["Ge", "4c", 0.2124, 0.25, 0.8867]], "relaxed_in": "r²SCAN", "starting_structure": "a calculated one from the Materials Project"}, "values": {"replaces": "Ge", "heat_of_solution_from_its_element_eV": 1.11, "chemical_potential_of_the_replaced_atom_for_that_heat_from_its_element_eV": -0.4, "heat_of_solution_at_saturation_eV": 1.11, "change_of_volume_Å3_per_solute_atom": 3.7}, "ground_state": {"method": "r²SCAN", "program": "dft", "energy_above_hull_meV_per_atom": 3, "magnetic_order": "none"}, "notes_on_the_results": {"notes": ["Its heat of solution on Ge is 1.11 eV, counted from fcc Ag (space group Fm-3m). That is for the growth of the host that favours the solute most, with a chemical potential, counted from the element at 0 K, of −0.40 eV for Ge, in equilibrium with solid Ni₅Ge₃ from the Materials Project and solid Ni₃Ge from the Materials Project. The heat would be 1.24 eV on Ni1 and 1.61 eV on Ni2, in the growth that favours each. None of the compounds of Ag that were calculated would form first in that growth, so the heat at saturation is the same. The higher the heat at saturation, the less dissolves.", "With the Ag on Ge, relaxing moves the nearest atoms: 10 Ni by 0.03 to 0.17 Å outwards. The Ag ends 0.08 Å off the site, and as nearest neighbours has 10 Ni at 2.49 to 2.74 Å. By the cell's stress and the host's bulk modulus, each atom of Ag would swell the crystal by 3.7 Å³, or 32% of a mean atom's volume. The Ag has next to no moment.", "On Ni1 the Ag would change the volume by +8.2 Å³, and has 5 Ge at 2.56 to 2.71 Å and 8 Ni at 2.66 to 2.75 Å. On Ni2 it would change the volume by +8.3 Å³, and has 5 Ge at 2.50 to 2.90 Å and 8 Ni at 2.67 to 2.76 Å.", "No site between the atoms was calculated. Each cell was relaxed again after the Ag had been pushed 0.3 Å off its place, so that no symmetry could hold it. That gained no more than 0.02 eV. A lower form may still have been missed. Zero-point motion and the entropy of vibrations are left out."]}, "run_times": {"this_property": ["Choice of a supercell: 3 s on 16 vCPUs (AMD EPYC).", "r²SCAN single point (12 atoms, 1,080 k-points): 70 s on 16 vCPUs (AMD EPYC).", "r²SCAN single point, 8 runs: from 55 s (12 atoms, 1,080 k-points) to 8.0 min (72 atoms, 180 k-points) on 16 vCPUs (AMD EPYC), summing to 33 min.", "r²SCAN relaxation in a fixed cell, 9 runs (72 atoms, 24 k-points, 5 steps): 2.1 to 3.0 min each on 16 vCPUs, summing to 21 min.", "Together these used 15 vCPU-hours.", "Its runs, timed or not, include those on the perfect crystal, but not any shared ones behind its elements' energies and its competing phases."]}}